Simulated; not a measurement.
{"formula": "Bi2CuMnS5", "space_group": "Cmc2_1", "property": "relaxed structure and formation energy", "method": {"name": "r²SCAN", "program": "dft", "known_error": "On magnetic metals in our tests, it missed measured formation enthalpies by 0.08 eV per atom and volumes by 2% on average. Its competing phases and elements may have used any of our builds. Put on one zero, their energies agreed within 0.13 meV per atom in nine of ten, but about one magnetic run in fifty ended in another state."}, "notes": ["A learned potential took the relaxation's first steps, and DFT finished it. No distortion of lower symmetry was looked for, except any that an order of spins or orbitals brings, so the crystal may be unstable against one.", "The values with spin–orbit coupling rest on a further run, with no atom moved and the spins started along c. All the others leave it out. In our tests on four compounds of Pb, formation energies lay 0.12 eV per atom below measured enthalpies on average without the coupling, and 0.03 below with it.", "The hull is built from a list of measured and predicted phases of these elements, in the same method. Most of those were relaxed by a learned potential and then loosely by DFT, which in a few left the potential's cell as it was.", "In our tests the cohesive energies of 22 transition metals missed by 0.4 eV per atom on average, and a compound carries its elements' errors in proportion.", "Without spin–orbit coupling, which lowers free atoms of Tl, Pb, Bi and Po, the cohesive energy is too high.", "The states at the Fermi level are averaged over about 0.1 eV.", "A label such as Bi1 counts that element's sites, in the structure's order.", "Our list of phases has no other structure of this formula, so none was compared.", "Without a U, r²SCAN can turn an insulating sulfide or selenide with moments into a metal, as r²SCAN did GaV₄S₈ in our tests, though most such metals had no gap in HSE06 either.", "r²SCAN can give a metal moments that are too large, or that the real one lacks, and can choose the wrong order."], "structure": {"cell": {"a": 3.853, "b": 17.831, "c": 11.555}, "sites": [["Bi", "4a", 0, 0.0996, 0], ["Bi", "4a", 0, 0.1484, 0.4037], ["Cu", "4a", 0, 0.4256, 0.173], ["Mn", "4a", 0, 0.2007, 0.7315], ["S", "4a", 0, 0.0686, 0.7739], ["S", "4a", 0, 0.2921, 0.3791], ["S", "4a", 0, 0.3073, 0.0865], ["S", "4a", 0, 0.339, 0.738], ["S", "4a", 0, 0.4975, 0.0107]], "relaxed_in": "r²SCAN", "before_relaxation": {"source": "a calculated one from the Alexandria database", "space_group": "Cmc2_1", "cell": {"a": 3.855, "b": 17.791, "c": 11.618}, "sites": [["Bi", "4a", 0, 0.1005, 0], ["Bi", "4a", 0, 0.1479, 0.4054], ["Cu", "4a", 0, 0.4228, 0.1715], ["Mn", "4a", 0, 0.1994, 0.731], ["S", "4a", 0, 0.069, 0.7738], ["S", "4a", 0, 0.2933, 0.3754], ["S", "4a", 0, 0.3031, 0.0869], ["S", "4a", 0, 0.3363, 0.7385], ["S", "4a", 0, 0.4959, 0.0102]]}}, "values": {"formation_energy_eV_per_atom": -0.492, "energy_above_hull_meV_per_atom": 60, "cohesive_energy_eV_per_atom": 3.43, "band_gap_eV": 0.0, "states_at_fermi_level_per_eV_per_atom": 0.25, "unenhanced_sommerfeld_coefficient_mJ_per_K2_per_mol_of_atoms": 0.59, "density_g_per_cm3": 5.83, "volume_Å3_per_atom": 22.05, "magnetic_order": "ferromagnetic", "kind_of_order_is_decided_in_this_method": true, "net_moment_μB_per_formula_unit": 4.0, "formation_energy_with_spin_orbit_eV_per_atom": -0.431, "band_gap_with_spin_orbit_eV": 0.0, "states_at_fermi_level_with_spin_orbit_per_eV_per_atom": 0.26, "dimensions_of_bonding": 3, "is_polar": true, "nearest_neighbours_Å": {"Cu–S": 2.25, "Mn–S": 2.41, "Bi–S": 2.58}, "neighbours": {"Bi1": "5 S (2 at 2.65, 1 at 2.67 and 2 at 3.06 Å) [2 more S at 3.53 Å]", "Bi2": "5 S (1 at 2.58, 2 at 2.73 and 2 at 2.97 Å) [2 more S at 3.47 Å]", "Cu": "4 S (2 at 2.25, 1 at 2.27 and 1 at 2.34 Å) [CuS₄ tetrahedron, angles 99 to 117°]", "Mn": "6 S at 2.41 to 2.58 Å [MnS₆ octahedron, angles 83 to 98°]", "S1": "2 Cu at 2.25 Å, 1 Mn at 2.41 Å and 1 Bi at 2.67 Å", "S2": "2 Mn at 2.58 Å and 3 Bi (1 at 2.58 and 2 at 3.06 Å)", "S3": "1 Cu at 2.34 Å, 2 Mn at 2.56 Å and 2 Bi at 2.97 Å", "S4": "1 Mn at 2.47 Å and 2 Bi at 2.73 Å", "S5": "1 Cu at 2.27 Å and 2 Bi at 2.65 Å"}, "shortest_distances_of_other_pairs_Å": {"Cu–Mn": 3.04, "Bi–Mn": 3.59, "Bi–Bi": 3.85, "Cu–Cu": 3.85, "Mn–Mn": 3.85, "Bi–Cu": 3.89}, "lowest_mixture_of_other_formulas": [{"formula": "Bi2S3", "space_group": "Pnma", "share_of_atoms": 0.37, "formation_energy_eV_per_atom": -0.427, "structure_is_from": "the Materials Project"}, {"formula": "BiCuS2", "space_group": "Pnma", "share_of_atoms": 0.296, "formation_energy_eV_per_atom": -0.361, "structure_is_from": "the Materials Project"}, {"formula": "CuMn2S4", "space_group": "Fd-3m", "share_of_atoms": 0.259, "formation_energy_eV_per_atom": -0.788, "structure_is_by_analogy": true}, {"formula": "MnS", "space_group": "F-43m", "share_of_atoms": 0.074, "formation_energy_eV_per_atom": -1.12, "structure_is_from": "the Materials Project"}], "energy_above_that_mixture_meV_per_atom": 60}, "notes_on_the_results": {"notes": ["Through its 5 S, Bi1 shares a face with 1 Mn, edges with 2 Bi, and corners with 2 Bi (Bi–S–Bi 125°), 4 Cu and 2 Mn. Through its 5 S, Bi2 shares edges with 2 Bi and 3 Mn, and corners with 2 Bi (Bi–S–Bi 125°), 2 Cu and 2 Mn. Through its 4 S, Cu shares edges with 2 Mn, and corners with 6 Bi and 2 Cu (Cu–S–Cu 117°). Through its 6 S, Mn shares a face with 1 Bi, edges with 3 Bi, 2 Cu and 2 Mn, and corners with 4 Bi.", "The formation energy is relative to rhombohedral Bi, fcc Cu, antiferromagnetic δ-Mn (lower in r²SCAN than its usual form) and orthorhombic S₈.", "The MnS in the mixture lies 45 meV per atom below its usual form, which is in space group Fm-3m (COD 9008675).", "It has no gap, as the valence and conduction bands overlap, by at least 0.23 eV.", "With spin–orbit coupling it has no gap, as the valence and conduction bands, of both spins together, overlap by at least 0.21 eV. Without it there is none, as they overlap by at least 0.23 eV. The two overlaps come from different k-points, so a change in them needn't all be the coupling's."]}, "run_times": {"relaxation_and_ground_state": ["The learned potential PET-OMat, first guess at the structure, which DFT may not use (18 atoms): 9 s on 4 vCPUs (AMD EPYC).", "r²SCAN single point (18 atoms, 24 k-points, spin-polarised): 38 s on 4 vCPUs (AMD EPYC).", "r²SCAN single point, 12 runs (spin-polarised): from 17 s (18 atoms, 160 k-points, light settings) to 1.7 min (72 atoms, 40 k-points, light settings) on 16 vCPUs (AMD EPYC), summing to 7.0 min.", "r²SCAN relaxation (18 atoms, 120 k-points, spin-polarised, 8 steps): 61 s on 16 vCPUs (AMD EPYC).", "r²SCAN single point with band energies, 4 runs (18 atoms, 240 k-points, spin-polarised): from 37 s (bands at 10 k-points) to 73 s (bands at 133 k-points) on 16 vCPUs (AMD EPYC), summing to 3.2 min.", "r²SCAN single point with density of states (18 atoms, 81 k-points, 648-point k-mesh for the density of states, spin-polarised): 46 s on 16 vCPUs (AMD EPYC).", "r²SCAN+SOC single point with density of states (18 atoms, 81 k-points, 648-point k-mesh for the density of states): 2.2 min on 16 vCPUs (AMD EPYC).", "r²SCAN+SOC single point with band energies (18 atoms, 81 k-points, bands at 18 k-points): 45 s on 16 vCPUs (AMD EPYC).", "Together these used 4.0 vCPU-hours."]}}